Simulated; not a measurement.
{"formula": "Hf2Ir3Zn2", "space_group": "C2/m", "property": "relaxed structure and formation energy", "method": {"name": "r²SCAN", "program": "dft", "known_error": "On alloys and other crystals with few anions or none in our tests, it missed measured formation enthalpies by 0.05 eV per atom and volumes by 1.5% on average. Its competing phases and elements may have used any of our builds. Put on one zero, their energies agreed within 0.13 meV per atom in nine of ten, but about one magnetic run in fifty ended in another state."}, "notes": ["A learned potential took the relaxation's first steps, and DFT finished it. No distortion of lower symmetry was looked for, except any that an order of spins or orbitals brings, so the crystal may be unstable against one.", "The values with spin–orbit coupling rest on a further run, with no atom moved. All the others leave it out.", "The hull is built from a list of measured and predicted phases of these elements, in the same method. Most of those were relaxed by a learned potential and then loosely by DFT, which in a few left the potential's cell as it was.", "In our tests the cohesive energies of 22 transition metals missed by 0.4 eV per atom on average, and a compound carries its elements' errors in proportion.", "The states at the Fermi level are averaged over about 0.1 eV.", "A label such as Ir1 counts that element's sites, in the structure's order.", "The formation energy is relative to hcp Hf, fcc Ir and hcp Zn.", "Our list of phases has no other structure of this formula, so none was compared."], "values": {"formation_energy_eV_per_atom": -0.725, "energy_above_hull_meV_per_atom": 87, "cohesive_energy_eV_per_atom": 6.02, "band_gap_eV": 0.0, "states_at_fermi_level_per_eV_per_atom": 0.4, "unenhanced_sommerfeld_coefficient_mJ_per_K2_per_mol_of_atoms": 0.94, "density_g_per_cm3": 15.48, "volume_Å3_per_atom": 16.31, "magnetic_order": "none", "formation_energy_with_spin_orbit_eV_per_atom": -0.717, "band_gap_with_spin_orbit_eV": 0.0, "states_at_fermi_level_with_spin_orbit_per_eV_per_atom": 0.41, "dimensions_of_bonding": 3, "is_polar": false, "nearest_neighbours_Å": {"Ir–Zn": 2.57, "Hf–Ir": 2.69}, "neighbours": {"Hf": "7 Ir at 2.69 to 2.83 Å, 4 Zn (2 at 3.00, 1 at 3.04 and 1 at 3.05 Å) and 3 Hf (2 at 3.37 and 1 at 3.38 Å)", "Ir1": "2 Zn at 2.57 Å (180° apart), 6 Hf at 2.83 Å and 6 Ir (4 at 3.11 and 2 at 3.12 Å)", "Ir2": "4 Zn (1 at 2.58, 1 at 2.74 and 2 at 2.78 Å), 4 Hf (2 at 2.69, 1 at 2.70 and 1 at 2.74 Å) and 4 Ir (2 at 3.11, 1 at 3.12 and 1 at 3.28 Å)", "Zn": "5 Ir at 2.57 to 2.78 Å, 2 Zn at 2.60 Å and 4 Hf (2 at 3.00, 1 at 3.04 and 1 at 3.05 Å)"}, "lowest_mixture_of_other_formulas": [{"formula": "HfIr2Zn", "space_group": "Fm-3m", "share_of_atoms": 0.571, "formation_energy_eV_per_atom": -0.802, "structure_is_from": "the Materials Project"}, {"formula": "HfIrZn", "space_group": "Cmcm", "share_of_atoms": 0.429, "formation_energy_eV_per_atom": -0.824, "structure_is_from": "OQMD"}], "energy_above_that_mixture_meV_per_atom": 87}, "structure": {"cell": {"a": 7.876, "b": 4.526, "c": 7.457, "beta": 120.78}, "sites": [["Hf", "4i", 0.2525, 0, 0.8341], ["Ir", "2a", 0, 0, 0], ["Ir", "4i", 0.4607, 0, 0.262], ["Zn", "4i", 0.198, 0, 0.4003]], "relaxed_in": "r²SCAN", "before_relaxation": {"source": "a calculated one from the Alexandria database", "space_group": "C2/m", "cell": {"a": 7.893, "b": 4.572, "c": 7.513, "beta": 120.51}, "sites": [["Hf", "4i", 0.2538, 0, 0.8358], ["Ir", "2a", 0, 0, 0], ["Ir", "4i", 0.4585, 0, 0.2599], ["Zn", "4i", 0.1961, 0, 0.4012]]}}, "notes_on_the_results": {"notes": ["No lower state came from starting with parallel spins."]}, "run_times": {"relaxation_and_ground_state": ["The learned potential PET-MAD, first guess at the structure, which DFT may not use (7 atoms): 14 s on 4 vCPUs (AMD EPYC).", "r²SCAN single point, 5 runs (7 atoms): from 13 s (75 k-points, spin-polarised) to 54 s (768 k-points) on 4 vCPUs (Intel Xeon), summing to 2.6 min.", "r²SCAN relaxation, 2 runs (7 atoms): 9 s (320 k-points, 6 steps) and 18 s (768 k-points, 5 steps) on 16 vCPUs.", "r²SCAN single point with band energies (7 atoms, 405 k-points, bands at 516 k-points): 11 s on 16 vCPUs (AMD EPYC).", "r²SCAN single point with density of states (7 atoms, 189 k-points, 1,512-point k-mesh for the density of states): 10 s on 16 vCPUs (Intel Xeon).", "r²SCAN+SOC single point with density of states (7 atoms, 189 k-points, 1,512-point k-mesh for the density of states): 27 s on 16 vCPUs (AMD EPYC).", "Together these used 31 vCPU-minutes."]}}